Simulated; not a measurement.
{"formula": "BN", "space_group": "P6_3/mmc", "property": "phonon spectrum", "method": {"name": "harmonic phonons by finite displacements in r²SCAN+rVV10", "program": "The DFT code for the forces and phonopy 4.13 for the interpolation, with our own scripts for the force constants and sums", "known_error": "In our tests of r²SCAN on insulators without moments, the highest optical frequency at Γ, without any longitudinal shift, was typically 1.3% from the measured one (91 crystals) and the entropy at 298 K 1.2% (62), with nine in ten within about 6 and 4%, but one soft polar mode was 30% too low."}, "notes": ["The force constants are from frozen waves at 14 distinct wavevectors, on a superlattice that is at least 13 Å across.", "The LO–TO splitting is from Born charges and ε∞ found by perturbation theory with r²SCAN.", "The optical frequencies at Γ are without the shift of the longitudinal modes.", "The sums over the modes are given whether or not the crystal survives to each temperature, and leave out anharmonicity and thermal expansion.", "An instability between the calculated wavevectors could be missed, as could a weak one to a uniform strain.", "The Debye temperature is that of a Debye spectrum with the same mean frequency, and can lie far from the usual one, which rests on the sound waves.", "The dispersion's lines are in the reciprocal axes of the conventional cell, and run from Γ up to the wave that doubles the primitive cell. A point with * is interpolated, which is least sure for the lowest branches, and can make a real mode imaginary. At ζ = 0 the longitudinal modes have their shift for that direction.", "The remaining notes are on the crystal's structure and ground state.", "The gap in r²SCAN+rVV10 is typically 20 to 30% too narrow, by our tests."], "values": {"has_imaginary_modes": false, "highest_frequency_cm-1": 1623, "optical_frequencies_at_gamma_cm-1": [53, 53, 132, 758, 820, 1370, 1370, 1371, 1371], "highest_longitudinal_frequency_at_gamma_cm-1": 1623, "frequencies_at_zone_boundary_cm-1": {"A": [37, 37, 37, 37, 93, 93, 824, 824, 1371, 1371, 1371, 1371], "M": [317, 319, 560, 563, 623, 642, 1174, 1176, 1266, 1267, 1308, 1319], "L": [319, 319, 562, 562, 633, 633, 1176, 1176, 1266, 1266, 1314, 1314]}, "dispersion_cm-1": {"(ζ, 0, 0)": {"ζ = 0": [0, 0, 0, 53, 53, 132, 758, 820, 1370, 1371, 1371, 1623], "ζ = 1/8*": [44, 133, 230, 235, 377, 382, 748, 806, 1351, 1356, 1445, 1603], "ζ = 1/4*": [132, 167, 415, 421, 714, 719, 721, 765, 1310, 1315, 1478, 1543], "ζ = 3/8*": [249, 257, 524, 526, 658, 695, 1004, 1008, 1278, 1282, 1402, 1433], "ζ = 1/2": [317, 319, 560, 563, 623, 642, 1174, 1176, 1266, 1267, 1308, 1319]}, "(ζ, ζ, 0)": {"ζ = 0": [0, 0, 0, 53, 53, 132, 758, 820, 1370, 1371, 1371, 1623], "ζ = 1/6": [163, 187, 533, 537, 698, 745, 770, 770, 1303, 1304, 1455, 1506], "ζ = 1/4*": [282, 283, 626, 655, 755, 759, 989, 994, 1277, 1282, 1327, 1347], "ζ = 1/3": [325, 325, 598, 598, 888, 893, 1075, 1075, 1196, 1196, 1286, 1290], "ζ = 1/2": [317, 319, 560, 563, 623, 642, 1174, 1176, 1266, 1267, 1308, 1319]}, "(0, 0, ζ)": {"ζ = 0": [0, 0, 0, 53, 53, 132, 820, 829, 1370, 1370, 1371, 1371], "ζ = 1/8*": [10, 10, 25, 52, 52, 130, 820, 828, 1370, 1370, 1371, 1371], "ζ = 1/4*": [20, 20, 49, 49, 50, 122, 821, 827, 1370, 1370, 1371, 1371], "ζ = 3/8*": [29, 29, 44, 44, 73, 110, 822, 826, 1371, 1371, 1371, 1371], "ζ = 1/2": [37, 37, 37, 37, 93, 93, 824, 824, 1371, 1371, 1371, 1371]}}, "density_of_states": {"bin_width_cm-1": 100, "percent_of_modes": [1, 6, 8, 6, 3, 6, 14, 10, 4, 3, 4, 3, 14, 11, 6, 3, 0]}, "mean_frequency_cm-1": 840, "mean_frequency_by_element_cm-1": {"B": 907, "N": 774}, "debye_temperature_of_the_mean_frequency_K": 1612, "widest_gap_cm-1": 20, "branch_groups": [{"branches": 8, "range_cm-1": [0, 1176], "kinetic_energy_percent": {"N": 56, "B": 44}}, {"branches": 4, "range_cm-1": [1196, 1623], "kinetic_energy_percent": {"B": 61, "N": 39}}], "zero_point_energy_meV_per_atom": 156.3, "vibrational_free_energy_meV_per_atom": {"50 K": 156, "100 K": 156, "200 K": 153, "298 K": 147, "600 K": 110, "1000 K": 18}, "vibrational_entropy_J_per_K_mol_atoms": {"50 K": 0.3, "100 K": 1.3, "200 K": 4.1, "298 K": 7.2, "600 K": 16.7, "1000 K": 26.8}, "isochoric_heat_capacity_J_per_K_mol_atoms": {"50 K": 0.7, "100 K": 2.4, "200 K": 6.1, "298 K": 9.7, "600 K": 17.5, "1000 K": 21.6}, "isochoric_specific_heat_at_298_K_J_per_g_K": 0.783, "mean_on_site_force_constant_N_per_m": {"B": 632, "N": 655}, "rms_displacement_along_one_axis_at_298_K_Å": {"B": 0.081, "N": 0.085}, "rms_displacement_along_one_axis_at_0_K_Å": {"B": 0.052, "N": 0.052}, "rms_displacement_by_axis_at_298_K_Å": {"B": {"c": 0.119, "perpendicular to c": 0.052}, "N": {"c": 0.13, "perpendicular to c": 0.049}}}, "measured": ["The measured heat capacity is 9.85 J/(K·mol of atoms), at 298.15 K (quoted by the CRC Handbook of Chemistry and Physics, 2000).", "The measured standard entropy is 7.4 J/(K·mol of atoms), at 298.15 K (quoted by the CRC Handbook of Chemistry and Physics, 2000).", "The measured highest Raman-active phonon that isn't an LO mode is about 1366 cm⁻¹, by Raman spectroscopy, on a single crystal (Giles et al., arXiv:1705.05971, 2017).", "A measured heat capacity is at constant pressure, and so tends to lie above one at constant volume. It also includes any share of the spins and of the conduction electrons.", "A measured entropy includes any share of the spins and of the conduction electrons, and what expansion adds, which a value at a fixed volume leaves out.", "A measured frequency includes anharmonicity, which a harmonic one leaves out, and a mode that the measurement doesn't see can lie higher.", "Measured: Debye temperature 598 K (hexagonal, calorimetric, two-dimensional Debye model, below about 66 K).", "Measured: Debye temperature 598 K (hexagonal (hBN), calorimetric, two-dimensional Debye model (T^2 law), fit to low-temperature data, low-temperature specific heat).", "Measured: Debye temperature 598 K (hexagonal (h-BN)).", "Measured: heat capacity 19.7 J/(mol K) (298.15 K, evaluated compilation).", "Measured: heat capacity 20 J/(mol K) (hexagonal).", "Measured: highest zone-centre phonon 1366 cm⁻¹ (hexagonal, AA' stacking, Raman spectroscopy).", "Measured: standard entropy 14.8 J/(mol K) (hexagonal, 298 K).", "Measured: standard entropy 3.67 cal/(mol K) (α, 298 K).", "Measured on BN (cubic, F-43m): zone-centre LO phonon 1305 cm⁻¹ (zero-pressure intercept of linear pressure fit, Raman spectroscopy).", "Measured on BN (cubic, F-43m): zone-centre LO phonon 1305 cm⁻¹ (polycrystal, Raman scattering).", "Measured on BN (cubic, zinc blende, F-43m): zone-centre LO phonon 1305 cm⁻¹ (298 K, Raman scattering)."], "structure": {"cell": {"a": 2.501, "c": 6.525}, "sites": [["B", "2c", "1/3", "2/3", 0.25], ["N", "2d", "1/3", "2/3", 0.75]], "relaxed_in": "r²SCAN+rVV10", "starting_structure": "a measured one from the Crystallography Open Database"}, "ground_state": {"method": "r²SCAN+rVV10", "program": "dft", "energy_above_hull_meV_per_atom": 0, "magnetic_order": "none"}, "notes_on_the_results": {"notes": ["The zone's boundary is listed only where a wave doubles the cell. The softest mode there has 56% of its kinetic energy on N and 44% on B, and moves the atoms mostly perpendicular to c."]}, "run_times": {"this_property": ["r²SCAN+rVV10 single point, 18 runs: from 4 s (4 atoms, 432 k-points) to 46 s (12 atoms, 144 k-points) on 4 vCPUs (AMD EPYC), summing to 9.9 min.", "r²SCAN+rVV10 single point, 19 runs (24 atoms, 72 k-points): 31 to 49 s each on 16 vCPUs, summing to 12 min.", "r²SCAN DFPT permittivity and Born charges with their ground state (4 atoms, 324 k-points, 400-point k-mesh for the field's response in a reduced basis): 14 s on 4 vCPUs (AMD EPYC).", "phonopy, phonon spectrum and thermal properties from given force constants (4 atoms): 2 s on 4 vCPUs (Intel Xeon).", "phonopy, phonon density of states from given force constants (4 atoms): 2 s on 4 vCPUs (Intel Xeon).", "phonopy, phonon dispersion from given force constants (4 atoms): 2 s on 4 vCPUs (Intel Xeon).", "Together these used 4.0 vCPU-hours."]}}